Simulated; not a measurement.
{"material": "β-AlIn₀.₂₅Ga₀.₇₅O₃/β-Al₀.₅Ga₁.₅O₃ on β-AlIn₀.₂₅Ga₀.₇₅O₃(−201)", "family": "junctions of β-Ga₂O₃'s alloys", "design": {"substrate": "beta-AlIn0.25Ga0.75O3", "face": "-201", "first": "beta-AlIn0.25Ga0.75O3", "second": "beta-Al0.5Ga1.5O3"}, "junction": "β-AlIn₀.₂₅Ga₀.₇₅O₃/β-Al₀.₅Ga₁.₅O₃ on β-AlIn₀.₂₅Ga₀.₇₅O₃(−201)", "structure": "β-gallia", "substrate": "β-AlIn₀.₂₅Ga₀.₇₅O₃", "face": "(−201)", "method": {"program": "dft", "version": "0.2.0 for most permittivities and relaxations of superlattices", "settings": "PAW at 520 eV. Each layer is relaxed in r²SCAN as a strained bulk crystal. Its band edges are those of a dielectric-dependent hybrid, which is PBE0 with its share of exact exchange set once to the inverse of the layer's electronic permittivity in r²SCAN. r²SCAN adds the shifts from a finer k-mesh and from spin–orbit coupling. The potentials at the atoms of an r²SCAN superlattice line up the two layers, whose middles are held while the interfaces relax, and the barriers are the mean of its two interfaces'."}, "check_against_measurements": {"summary": "The barrier for electrons was compared with 10 measured junctions of β-(Al,Ga)₂O₃ on β-Ga₂O₃ (Bhuiyan et al., 2020, 2021 and 2023; Wakabayashi et al., 2018), each a valence offset from photoemission plus measured gaps, with up to 52% Al, which was rounded to eighths. Its mean error was 0.07 eV in a value and 0.12 eV in a change between two junctions, but nine of the ten come from one laboratory and are uncertain by 0.15 to 0.2 eV, and four are on (100), which isn't offered here since its calculated value depends by up to 0.2 eV on where the alloy's cell is cut. The barrier for holes, on which the type of alignment rests, failed its check, and the face's effect, alloys with In or more Al, other substrates and the gaps are unchecked.", "properties": {"barrier for electrons": {"bar": "met", "least_change_taken_as_resolved": "0.2 eV"}}, "failed": {"barrier for holes": "an error in a change of 0.133 eV, against a bar of 0.06 and 0.125 for predicting no change"}}, "warnings": "An alloy is one small ordered cell, the interfaces are undoped, and the atoms don't vibrate. Whether a layer could be grown, or would relax its strain, separate or take another structure, is untested.", "definitions": "The barrier for electrons is the second layer's conduction edge less the first's, and that for holes is the first's valence edge less the second's. Of the four methods, the last is the result, and the only one that the check against measurements speaks of. The substrate only sets the lattice in the plane. Strain is positive under tension, against a lattice that in an alloy is interpolated linearly between calculated ones.", "barriers_from_the_first_layer_into_the_second_eV": {"r²SCAN": {"electrons": -0.297, "holes": 0.114}, "HSE06": {"electrons": -0.254, "holes": 0.094}, "dielectric-dependent hybrid": {"electrons": -0.302, "holes": -0.008}, "that hybrid with spin–orbit coupling": {"electrons": -0.302, "holes": -0.008}}, "calculated_alignment": "between straddling and staggered, as one barrier is under 0.1 eV", "layers": [{"material": "β-AlIn₀.₂₅Ga₀.₇₅O₃", "is_an_ordered_model_of_an_alloy": true, "strains_along_the_cell_vectors_in_the_plane_percent": [0.0, 0.0], "principal_strains_in_the_plane_percent": [-0.0, 0.0], "strain_along_the_growth_percent": 0.07, "mean_bonds_A": {"In–O": 2.129, "Al–O": 1.951, "Al–O in tetrahedra": 1.795, "Ga–O in tetrahedra": 1.839}, "electronic_permittivity_r2scan": 3.4, "share_of_exact_exchange": 0.294, "orbitals_of_the_edges_r2scan": {"valence": {"O 2p": 0.98, "Al 3p": 0.007}, "conduction": {"O 2s": 0.286, "O 2p": 0.091, "In 5s": 0.166, "Al 3s": 0.137, "Al 3p": 0.008, "Ga 4s": 0.296, "Ga 4p": 0.012}}, "gap_eV": {"r²SCAN": 3.473, "HSE06": 4.58, "dielectric-dependent hybrid": 5.769, "that hybrid with spin–orbit coupling": 5.769}, "structure_before_relaxing_A": {"symbols": ["O", "O", "O", "O", "O", "O", "O", "O", "O", "O", "O", "O", "In", "Al", "Al", "Al", "Al", "Ga", "Ga", "Ga"], "cell": [[14.720552, 0.0, 0.0], [0.0, 3.021, 0.0], [3.4063, 0.0, 4.653538]], "positions": [[3.285822, 0.0, 1.009818], [10.646098, 1.5105, 1.009818], [13.041047, 0.0, 1.023778], [5.680771, 1.5105, 1.023778], [8.204063, 0.0, 1.233187], [15.564339, 1.5105, 1.233187], [9.922788, 0.0, 3.42035], [2.562512, 1.5105, 3.42035], [5.085805, 0.0, 3.629759], [12.446081, 1.5105, 3.629759], [14.841029, 0.0, 3.64372], [7.480753, 1.5105, 3.64372], [5.025425, 0.0, 0.027921], [12.385701, 1.5105, 0.027921], [13.101426, 0.0, 4.625616], [5.74115, 1.5105, 4.625616], [14.707127, 0.0, 1.791612], [7.346852, 1.5105, 1.791612], [3.419724, 0.0, 2.861926], [10.78, 1.5105, 2.861926]]}, "structure_after_relaxing_A": {"symbols": ["O", "O", "O", "O", "O", "O", "O", "O", "O", "O", "O", "O", "In", "Al", "Al", "Al", "Al", "Ga", "Ga", "Ga"], "cell": [[14.720552, 0.0, 0.0], [0.0, 3.021, 0.0], [3.448173, 0.0, 4.656591]], "positions": [[3.083773, 0.0, 1.041761], [10.750941, 1.5105, 0.931721], [13.069028, 0.0, 0.981753], [5.761605, 1.5105, 1.189765], [8.374576, 0.0, 1.193843], [15.446603, 1.5105, 1.262656], [10.140069, 0.0, 3.344951], [2.496832, 1.5105, 3.457069], [4.967331, 0.0, 3.76311], [12.601926, 1.5105, 3.678362], [14.878855, 0.0, 3.60788], [7.322133, 1.5105, 3.608914], [5.01399, 0.0, -0.01356], [12.395027, 1.5105, -0.010257], [13.257564, 0.0, 4.618507], [5.610166, 1.5105, 4.691031], [14.668768, 0.0, 1.793703], [7.47698, 1.5105, 1.754847], [3.357873, 0.0, 2.889925], [11.013206, 1.5105, 2.779929]]}}, {"material": "β-Al₀.₅Ga₁.₅O₃", "is_an_ordered_model_of_an_alloy": true, "strains_along_the_cell_vectors_in_the_plane_percent": [0.84, 0.47], "principal_strains_in_the_plane_percent": [0.47, 0.84], "strain_along_the_growth_percent": -0.53, "mean_bonds_A": {"Al–O": 1.947, "Ga–O": 1.996, "Ga–O in tetrahedra": 1.846}, "electronic_permittivity_r2scan": 3.57, "share_of_exact_exchange": 0.28, "orbitals_of_the_edges_r2scan": {"valence": {"O 2p": 0.984, "Ga 3d": 0.01}, "conduction": {"O 2s": 0.306, "O 2p": 0.045, "Al 3s": 0.077, "Ga 4s": 0.561, "Ga 4p": 0.01}}, "gap_eV": {"r²SCAN": 3.29, "HSE06": 4.42, "dielectric-dependent hybrid": 5.459, "that hybrid with spin–orbit coupling": 5.459}, "structure_before_relaxing_A": {"symbols": ["O", "O", "O", "O", "O", "O", "O", "O", "O", "O", "O", "O", "Al", "Ga", "Al", "Ga", "Ga", "Ga", "Ga", "Ga"], "cell": [[14.720552, 0.0, 0.0], [0.0, 3.021, 0.0], [3.385114, 0.0, 4.633853]], "positions": [[3.281225, 0.0, 1.005546], [10.641501, 1.5105, 1.005546], [13.036386, 0.0, 1.019448], [5.67611, 1.5105, 1.019448], [8.198449, 0.0, 1.227971], [15.558725, 1.5105, 1.227971], [9.907217, 0.0, 3.405882], [2.546941, 1.5105, 3.405882], [5.06928, 0.0, 3.614405], [12.429556, 1.5105, 3.614405], [14.82444, 0.0, 3.628307], [7.464165, 1.5105, 3.628307], [5.025298, 0.0, 0.027803], [12.385574, 1.5105, 0.027803], [13.080367, 0.0, 4.60605], [5.720091, 1.5105, 4.60605], [14.698971, 0.0, 1.784033], [7.338695, 1.5105, 1.784033], [3.406695, 0.0, 2.84982], [10.766971, 1.5105, 2.84982]]}, "structure_after_relaxing_A": {"symbols": ["O", "O", "O", "O", "O", "O", "O", "O", "O", "O", "O", "O", "Al", "Ga", "Al", "Ga", "Ga", "Ga", "Ga", "Ga"], "cell": [[14.720552, 0.0, 0.0], [0.0, 3.021, 0.0], [3.427, 0.0, 4.627387]], "positions": [[3.371544, 0.0, 0.983746], [10.601924, 1.5105, 1.003264], [13.030038, -0.0, 1.026991], [5.703989, 1.5105, 0.955733], [8.244117, 0.0, 1.186205], [15.584418, 1.5105, 1.217338], [9.903435, -0.0, 3.441182], [2.563134, 1.5105, 3.410049], [5.117514, 0.0, 3.600396], [12.443563, 1.5105, 3.671654], [14.776008, -0.0, 3.643641], [7.545628, 1.5105, 3.624123], [5.04889, 0.0, 0.003777], [12.349886, 1.5105, 0.021369], [13.098662, -0.0, 4.623609], [5.797666, 1.5105, 4.606018], [14.700148, -0.0, 1.780798], [7.360727, 1.5105, 1.756448], [3.447404, 0.0, 2.846589], [10.786825, 1.5105, 2.870939]]}}], "superlattice": {"thicknesses_A": {"β-Al₀.₅Ga₁.₅O₃": 13.9, "β-AlIn₀.₂₅Ga₀.₇₅O₃": 14.0}, "atoms_held": [1, 4, 7, 10, 13, 16, 19, 22, 25, 28, 31, 34, 37, 40, 43, 46, 49, 52, 55, 58, 61, 64, 67, 70, 73, 76, 79, 82, 85, 88, 91, 94, 97, 100, 103, 106, 109, 112, 115, 118], "structure_before_relaxing_A": {"symbols": ["O", "O", "O", "O", "O", "O", "O", "O", "O", "O", "O", "O", "O", "O", "O", "O", "O", "O", "O", "O", "O", "O", "O", "O", "O", "O", "O", "O", "O", "O", "O", "O", "O", "O", "O", "O", "Al", "Al", "Al", "Ga", "Ga", "Ga", "Al", "Al", "Al", "Ga", "Ga", "Ga", "Ga", "Ga", "Ga", "Ga", "Ga", "Ga", "Ga", "Ga", "Ga", "Ga", "Ga", "Ga", "O", "O", "O", "O", "O", "O", "O", "O", "O", "O", "O", "O", "O", "O", "O", "O", "O", "O", "O", "O", "O", "O", "O", "O", "O", "O", "O", "O", "O", "O", "O", "O", "O", "O", "O", "O", "In", "In", "In", "Al", "Al", "Al", "Al", "Al", "Al", "Al", "Al", "Al", "Al", "Al", "Al", "Ga", "Ga", "Ga", "Ga", "Ga", "Ga", "Ga", "Ga", "Ga"], "cell": [[14.720552, 0.0, 0.0], [0.0, 3.021, 0.0], [5.904967, 0.0, 27.851934]], "positions": [[3.371544, 0.0, 0.983746], [6.798544, 0.0, 5.611133], [10.225544, 0.0, 10.23852], [10.601924, 1.5105, 1.003264], [14.028924, 1.5105, 5.630651], [2.735372, 1.5105, 10.258038], [13.030038, 0.0, 1.026991], [1.736486, 0.0, 5.654378], [5.163486, 0.0, 10.281765], [5.703989, 1.5105, 0.955733], [9.130989, 1.5105, 5.58312], [12.557989, 1.5105, 10.210507], [8.244117, 0.0, 1.186205], [11.671117, 0.0, 5.813592], [15.098117, 0.0, 10.440979], [0.863866, 1.5105, 1.217338], [4.290866, 1.5105, 5.844725], [7.717866, 1.5105, 10.472112], [9.903435, 0.0, 3.441182], [13.330435, 0.0, 8.068569], [16.757435, 0.0, 12.695956], [2.563134, 1.5105, 3.410049], [5.990134, 1.5105, 8.037436], [9.417134, 1.5105, 12.664823], [5.117514, 0.0, 3.600396], [8.544514, 0.0, 8.227783], [11.971514, 0.0, 12.85517], [12.443563, 1.5105, 3.671654], [15.870563, 1.5105, 8.299041], [4.577011, 1.5105, 12.926428], [14.776008, 0.0, 3.643641], [3.482456, 0.0, 8.271028], [6.909456, 0.0, 12.898415], [7.545628, 1.5105, 3.624123], [10.972628, 1.5105, 8.25151], [14.399628, 1.5105, 12.878897], [5.04889, 0.0, 0.003777], [8.47589, 0.0, 4.631164], [11.90289, 0.0, 9.258551], [12.349886, 1.5105, 0.021369], [1.056334, 1.5105, 4.648756], [4.483334, 1.5105, 9.276143], [13.098662, 0.0, 4.623609], [16.525662, 0.0, 9.250996], [5.23211, 0.0, 13.878383], [5.797666, 1.5105, 4.606018], [9.224666, 1.5105, 9.233405], [12.651666, 1.5105, 13.860792], [14.700148, 0.0, 1.780798], [3.406596, 0.0, 6.408185], [6.833596, 0.0, 11.035572], [7.360727, 1.5105, 1.756448], [10.787727, 1.5105, 6.383835], [14.214727, 1.5105, 11.011222], [3.447404, 0.0, 2.846589], [6.874404, 0.0, 7.473976], [10.301404, 0.0, 12.101363], [10.786825, 1.5105, 2.870939], [14.213825, 1.5105, 7.498326], [2.920273, 1.5105, 12.125713], [13.364773, 0.0, 14.923922], [16.812946, 0.0, 19.580513], [5.540567, 0.0, 24.237104], [6.311389, 1.5105, 14.813882], [9.759562, 1.5105, 19.470473], [13.207735, 1.5105, 24.127064], [8.629476, 0.0, 14.863914], [12.077649, 0.0, 19.520505], [15.525822, 0.0, 24.177096], [16.042605, 1.5105, 15.071926], [4.770226, 1.5105, 19.728517], [8.218399, 1.5105, 24.385108], [3.935024, 0.0, 15.076004], [7.383197, 0.0, 19.732595], [10.83137, 0.0, 24.389186], [11.007051, 1.5105, 15.144817], [14.455224, 1.5105, 19.801408], [17.903397, 1.5105, 24.457999], [5.700517, 0.0, 17.227112], [9.14869, 0.0, 21.883703], [12.596863, 0.0, 26.540294], [12.777832, 1.5105, 17.33923], [16.226005, 1.5105, 21.995821], [19.674178, 1.5105, 26.652412], [15.248331, 0.0, 17.645271], [18.696504, 0.0, 22.301862], [7.424125, 0.0, 26.958453], [8.162374, 1.5105, 17.560523], [11.610547, 1.5105, 22.217114], [15.05872, 1.5105, 26.873705], [10.439303, 0.0, 17.490041], [13.887476, 0.0, 22.146632], [17.335649, 0.0, 26.803223], [17.603133, 1.5105, 17.491075], [6.330754, 1.5105, 22.147666], [9.778927, 1.5105, 26.804257], [15.29499, 0.0, 13.868601], [4.022611, 0.0, 18.525192], [7.470784, 0.0, 23.181783], [7.955475, 1.5105, 13.871904], [11.403648, 1.5105, 18.528495], [14.851821, 1.5105, 23.185086], [8.818012, 0.0, 18.500668], [12.266185, 0.0, 23.157259], [15.714358, 0.0, 27.81385], [15.891166, 1.5105, 18.573192], [19.339339, 1.5105, 23.229783], [2.161993, 1.5105, 0.03444], [10.229216, 0.0, 15.675864], [13.677389, 0.0, 20.332455], [17.125562, 0.0, 24.989046], [17.75798, 1.5105, 15.637008], [6.485601, 1.5105, 20.293599], [9.933774, 1.5105, 24.95019], [13.638873, 0.0, 16.772086], [17.087046, 0.0, 21.428677], [5.814667, 0.0, 26.085268], [6.573654, 1.5105, 16.66209], [10.021827, 1.5105, 21.318681], [13.47, 1.5105, 25.975272]]}, "structure_after_relaxing_A": {"symbols": ["O", "O", "O", "O", "O", "O", "O", "O", "O", "O", "O", "O", "O", "O", "O", "O", "O", "O", "O", "O", "O", "O", "O", "O", "O", "O", "O", "O", "O", "O", "O", "O", "O", "O", "O", "O", "Al", "Al", "Al", "Ga", "Ga", "Ga", "Al", "Al", "Al", "Ga", "Ga", "Ga", "Ga", "Ga", "Ga", "Ga", "Ga", "Ga", "Ga", "Ga", "Ga", "Ga", "Ga", "Ga", "O", "O", "O", "O", "O", "O", "O", "O", "O", "O", "O", "O", "O", "O", "O", "O", "O", "O", "O", "O", "O", "O", "O", "O", "O", "O", "O", "O", "O", "O", "O", "O", "O", "O", "O", "O", "In", "In", "In", "Al", "Al", "Al", "Al", "Al", "Al", "Al", "Al", "Al", "Al", "Al", "Al", "Ga", "Ga", "Ga", "Ga", "Ga", "Ga", "Ga", "Ga", "Ga"], "cell": [[14.720552, 0.0, 0.0], [0.0, 3.021, 0.0], [5.904967, 0.0, 27.851934]], "positions": [[3.318318, -0.0, 0.951002], [6.798544, 0.0, 5.611133], [10.205657, 0.0, 10.239146], [10.594458, 1.5105, 0.973824], [14.028924, 1.5105, 5.630651], [2.753615, 1.5105, 10.216181], [13.021821, -0.0, 1.004091], [1.736486, 0.0, 5.654378], [5.151483, 0.0, 10.310573], [5.69305, 1.5105, 0.952085], [9.130989, 1.5105, 5.58312], [12.525445, 1.5105, 10.184343], [8.237677, -0.0, 1.164773], [11.671117, 0.0, 5.813592], [15.108509, 0.0, 10.459241], [0.905112, 1.5105, 1.192405], [4.290866, 1.5105, 5.844725], [7.699656, 1.5105, 10.453901], [9.899208, -0.0, 3.426857], [13.330435, 0.0, 8.068569], [17.012389, -0.0, 12.613479], [2.565666, 1.5105, 3.41244], [5.990134, 1.5105, 8.037436], [9.34222, 1.5105, 12.668189], [5.103375, -0.0, 3.588061], [8.544514, 0.0, 8.227783], [11.833741, 0.0, 12.92007], [12.432014, 1.5105, 3.668813], [15.870563, 1.5105, 8.299041], [4.743976, 1.5105, 12.930316], [14.773587, -0.0, 3.622954], [3.482456, 0.0, 8.271028], [7.036208, 0.0, 12.918516], [7.540854, 1.5105, 3.61739], [10.972628, 1.5105, 8.25151], [14.184093, 1.5105, 12.800091], [5.020233, 0.0, 0.010883], [8.47589, 0.0, 4.631164], [11.880678, -0.0, 9.238713], [12.327204, 1.5105, -0.018163], [1.056334, 1.5105, 4.648756], [4.490471, 1.5105, 9.249772], [13.097398, -0.0, 4.605692], [16.525662, 0.0, 9.250996], [5.377692, 0.0, 13.885993], [5.787885, 1.5105, 4.5894], [9.224666, 1.5105, 9.233405], [12.468022, 1.5105, 13.93862], [14.713461, -0.0, 1.739791], [3.406596, 0.0, 6.408185], [6.839969, 0.0, 11.061489], [7.359593, 1.5105, 1.744448], [10.787727, 1.5105, 6.383835], [14.176285, 1.5105, 10.947565], [3.429778, -0.0, 2.817202], [6.874404, 0.0, 7.473976], [10.21466, 0.0, 12.101577], [10.783558, 1.5105, 2.846724], [14.213825, 1.5105, 7.498326], [3.143433, 1.5105, 12.038253], [13.416752, 0.0, 14.956712], [16.812946, 0.0, 19.580513], [5.55931, 0.0, 24.240742], [6.322989, 1.5105, 14.848099], [9.759562, 1.5105, 19.470473], [13.189643, 1.5105, 24.172599], [8.640183, 0.0, 14.88722], [12.077649, 0.0, 19.520505], [15.532985, -0.0, 24.15261], [16.040796, 1.5105, 15.065788], [4.770226, 1.5105, 19.728517], [8.253747, 1.5105, 24.411676], [3.941859, 0.0, 15.10308], [7.383197, 0.0, 19.732595], [10.825444, -0.0, 24.368657], [10.969181, 1.5105, 15.183264], [14.455224, 1.5105, 19.801408], [17.912985, 1.5105, 24.47061], [5.709776, 0.0, 17.250679], [9.14869, 0.0, 21.883703], [12.353855, 0.0, 26.631898], [12.777936, 1.5105, 17.340408], [16.226005, 1.5105, 21.995821], [19.748329, 1.5105, 26.654334], [15.262708, 0.0, 17.656768], [18.696504, 0.0, 22.301862], [7.558576, -0.0, 26.90394], [8.179271, 1.5105, 17.561767], [11.610547, 1.5105, 22.217114], [14.899894, 1.5105, 26.873853], [10.445976, 0.0, 17.513155], [13.887476, 0.0, 22.146632], [17.212117, -0.0, 26.785295], [17.602939, 1.5105, 17.496125], [6.330754, 1.5105, 22.147666], [9.979569, 1.5105, 26.874554], [15.310716, -0.0, 13.843913], [4.022611, 0.0, 18.525192], [7.490423, 0.0, 23.200687], [7.980384, 1.5105, 13.911444], [11.403648, 1.5105, 18.528495], [14.8495, 1.5105, 23.20855], [8.822215, 0.0, 18.520023], [12.266185, 0.0, 23.157259], [15.57205, -0.0, 27.812745], [15.901102, 1.5105, 18.58725], [19.339339, 1.5105, 23.229783], [2.344468, 1.5105, -0.042337], [10.214806, 0.0, 15.720033], [13.677389, 0.0, 20.332455], [17.112044, -0.0, 24.968863], [17.748843, 1.5105, 15.643219], [6.485601, 1.5105, 20.293599], [9.97607, 1.5105, 25.002941], [13.656091, 0.0, 16.802792], [17.087046, 0.0, 21.428677], [5.899383, 0.0, 26.08635], [6.578017, 1.5105, 16.691213], [10.021827, 1.5105, 21.318681], [13.258817, 1.5105, 26.058935]]}}, "run_times": ["r²SCAN relaxation of a strained layer in the DFT code, 2 runs (20 atoms): 37 to 53 s each on 16 vCPUs (Intel Xeon).", "r²SCAN bands and permittivity of a strained layer in the DFT code, 2 runs (20 atoms): 45 to 84 s each on 16 vCPUs (AMD EPYC, Intel Xeon).", "r²SCAN, HSE06, dielectric-dependent hybrid and spin–orbit levels of a strained layer in the DFT code, 2 runs (20 atoms): 31 to 49 s each on 16 vCPUs (AMD EPYC).", "r²SCAN relaxation of the superlattice (120 atoms): 74 s on 16 vCPUs (AMD EPYC)."]}